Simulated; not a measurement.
{"formula": "AgCuFeF6", "space_group": "C2/c", "property": "lattice thermal conductivity", "of": {"temperature_K": 600}, "method": {"name": "the phonons' Boltzmann equation with three-phonon, four-phonon and isotope scattering but none by spins, and wave-like tunnelling between branches, on forces from r²SCAN+U", "program": "The DFT code, phono3py 4.13 and FourPhonon 1.3, with our own scripts for the force constants", "known_error": "In our tests near 300 K, some in PBEsol, crystals that were too anharmonic for this method or had imaginary modes came out at 0.3 to 4 times the measured value."}, "notes": ["The crystal is taken as perfectly ordered, and any mixing of its elements on one kind of site, as in a solid solution, would usually lower the conductivity, and greatly if their masses differ widely.", "The forces are those of the antiferromagnetic state that was calculated, at 0 K. Heat that the spins carry is left out, and so is their scattering of phonons. That scattering would lower the lattice's part, above all where the spins are disordered. In our test at 300 K, MnF₂, MnO and MnTe, and NiO and Fe₂O₃ with a U, came out at 0.7 to 1.4 times their measured conductivities, but Cr₂O₃ at 3.4 times.", "An element's sites are numbered in the order in which the structure lists them.", "Wavevectors q are in the reciprocal axes of the conventional cell.", "The remaining notes are on the crystal's structure and ground state.", "r²SCAN+U can choose the wrong magnetic order, or give one to a crystal that really has none."], "caution": "Some of these results are doubtful; see the notes after them.", "structure": {"cell": {"a": 5.482, "b": 8.914, "c": 10.154, "beta": 91.49}, "sites": [["Ag", "4a", 0, 0, 0], ["Cu", "4e", 0, 0.3313, 0.25], ["Fe", "4e", 0, 0.6687, 0.25], ["F", "8f", 0.1275, 0.4955, 0.3538], ["F", "8f", 0.1527, 0.192, 0.8663], ["F", "8f", 0.1896, 0.181, 0.3444]], "relaxed_in": "r²SCAN+U (U = 2.5 eV on Fe)", "starting_structure": "a calculated one from the Alexandria database"}, "values": {"conductivity_W_per_m_K": null}, "ground_state": {"method": "r²SCAN+U", "program": "dft", "energy_above_hull_meV_per_atom": 41, "magnetic_order": "antiferromagnetic"}, "notes_on_the_results": {"notes": ["The conductivity isn't settled, since in displacements as large as thermal motion's at 600 K the cubic forces are 32.6% of the harmonic ones, and we trust force constants of the lattice at rest only up to 30%. The fitted force constants give no imaginary phonon.", "Its phonons' widths are on average 14.5% of their frequencies, where we trust this perturbation theory only up to 8%. Without four-phonon scattering, whose calculated rates are unsure once they are so high, the mean width would be 9.1%. The solution itself came to 0.85 W/(m K), as a mean over directions. That and the figures below may be far off, and count as no values. In our tests, crystals that were too anharmonic mostly came out at 0.4 to 0.9 times their measured conductivities, but CuI at 4 times. The force constants were fitted to the forces in 40 randomly displaced supercells, with Born charges found by perturbation theory with PBEsol+U, on the crystal as relaxed in that, with a U of 7 eV on Cu and 3.5 eV on Fe.", "By direction, the solution came to 0.91 W/(m K) along a, 1.08 along b and 0.57 along c, and its principal values are 0.54, 0.94 and 1.08. The lowest lies 14° from c.", "The heat capacity is 2.89 MJ/(m³ K). In displacements as large as classical thermal motion's, the cubic forces are 33% of the harmonic ones. The strongest bonds set that figure, which says little of a loosely held atom. Over all the modes, most of which carry little heat, the phonons' widths are on average 14.5% of their frequencies, and would be 9.1% without four-phonon scattering. Four-phonon collisions make 30% of the scattering of those that carry the heat.", "Half of the heat is carried by phonons below 43 cm⁻¹, and nine tenths below 198, in a spectrum that reaches 550 and whose widest gap runs from 303 to 335. Half is carried by free paths of over 1.7 nm, in modes that hold 1.6% of the heat capacity. Half is carried by phonons that are faster than 1.6 km/s, and half by those that live longer than 1.1 ps. These medians follow whichever modes still carry the heat, so more scattering can raise them.", "By frequency, in steps of 50 cm⁻¹ from zero, the shares of the heat are 58, 21, 7, 5, 3, 1, 0 and 1%, with 4% above 400. By branch, counted from the lowest at each wavevector, the first 6 carry 16, 24, 16, 9, 6 and 2%, and the other 48 together 27%.", "These are the 8 modes with the largest shares of the heat on this mesh of 350 wavevectors, each with its number of equivalent wavevectors, its frequency, speed and lifetime, and their joint share: branch 3 at q = (0, 1/5, 0), ×2, 35 cm⁻¹, 4.5 km/s, 3.6 ps, 3.8%; branch 2 at q = (1/7, 0, 0), ×2, 17 cm⁻¹, 2.0 km/s, 14 ps, 3.7%; branch 3 at q = (1/7, 0, 0), ×2, 37 cm⁻¹, 4.0 km/s, 1.9 ps, 1.9%; branch 3 at q = (0, 0, 1/5), ×2, 20 cm⁻¹, 2.9 km/s, 4.9 ps, 1.8%; branch 1 at q = (0, 1/5, 1/5), ×4, 17 cm⁻¹, 1.8 km/s, 6.2 ps, 1.8%; branch 2 at q = (0, 1/5, 1/5), ×4, 18 cm⁻¹, 2.1 km/s, 4.5 ps, 1.8%; branch 2 at q = (1/7, 1/5, −1/5), ×4, 25 cm⁻¹, 2.1 km/s, 3.9 ps, 1.5%; branch 2 at q = (1/7, 1/5, 0), ×4, 26 cm⁻¹, 2.3 km/s, 2.7 ps, 1.4%. The modes nearest Γ also stand for the longer waves that the mesh misses, so their shares, and those of the lowest frequencies, depend on the mesh. The four-phonon rates are sampled at random, so the lifetime and share of a mode that is scattered mostly that way can be far off.", "It would be 19% higher without four-phonon scattering, the same with one isotope of each element, and the same by relaxation times. Tunnelling between modes gives 62% of it, or 0.53 W/(m K), which is left out of the shares of the heat above. Our own correction for the longest sound waves, which phono3py's mesh samples poorly, gives 5% of the conductivity. In grains of 100 nm, whose walls scatter every phonon, it is 0.84 W/(m K), or 99% as much. That includes 0.53 W/(m K) of tunnelling, which was calculated again with the walls' scattering added to the modes' widths. Of the heat in those grains, tunnelling aside, half is carried below 44 cm⁻¹ and nine tenths below 201, and the lowest three branches carry 54%. With tunnelling, the conductivity within such a grain is 0.89 W/(m K) along a, 1.06 along b and 0.56 along c. Tunnelling isn't calculated again for the mean values without four-phonon scattering and with one isotope of each element, but is held at 0.53 W/(m K).", "By the fitted force constants, the lowest optical mode at Γ is 48 cm⁻¹, moving the atoms mostly along a, with 47% of its kinetic energy on F (17% on F3 and 16% on F1), 30% on Cu and 23% on Fe; and the lowest mode of the waves that double the cell, at q = (0, 0, 1/2), is 28 cm⁻¹, with 37% of its kinetic energy on F (13% on F2 and 12% on F1), 25% on Ag, 20% on Cu and 18% on Fe. Under 40 cm⁻¹ the fit can be off by tens of cm⁻¹, and can hide a weak instability. A mode can be low because its atoms are heavy, so these shares needn't show which atom is held most loosely.", "At 600 K its phonons are strongly damped. Heat then also shifts their frequencies, which is left out, and can change the value by a third or more.", "A separate calculation of its harmonic spectrum, by frozen waves, found no imaginary mode at its own wavevectors.", "The remaining notes are on the crystal's structure and ground state.", "The crystal's relaxation began in space group P-31c with 18 atoms in the primitive cell, and didn't keep that symmetry.", "The crystal has moments on Cu, which has no U, and in our tests on such compounds the gap in r²SCAN+U was typically a third of HSE06's."]}, "run_times": {"this_property": ["Drawing of randomly displaced supercells: 2 s on 4 vCPUs (Intel Xeon).", "r²SCAN+U single point, 44 runs (spin-polarised): from 71 s (144 atoms, 4 k-points) to 8.8 min (180 atoms, 9 k-points) on 16 vCPUs, summing to 2.0 h.", "PBEsol+U single point, 3 runs (36 atoms, spin-polarised): from 13 s (24 k-points) to 36 s (90 k-points) on 16 vCPUs (AMD EPYC), summing to 64 s.", "PBEsol+U search for the lowest filling of the orbitals (36 atoms, 6 k-points, spin-polarised, light settings): 3.2 min on 4 vCPUs (AMD EPYC).", "PBEsol+U relaxation (36 atoms, 24 k-points, spin-polarised, 6 steps): 34 s on 16 vCPUs (AMD EPYC).", "PBEsol+U single point with band energies, 2 runs (36 atoms, 90 k-points, spin-polarised): 35 s (bands at 33 k-points) and 79 s (bands at 75 k-points) on 16 vCPUs (AMD EPYC).", "PBEsol+U DFPT permittivity and Born charges with their ground state (36 atoms, 54 k-points, further k-points of its own for the field's response, spin-polarised): 3.5 min on 16 vCPUs (AMD EPYC).", "phono3py and FourPhonon, phonon Boltzmann transport with three-phonon scattering and randomly sampled four-phonon processes, after a fit of force constants to given forces (18 atoms, 350 three-phonon q-points): 4.8 min on 16 vCPUs (Intel Xeon).", "Together these used 35 vCPU-hours."]}}